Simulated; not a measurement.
{"formula": "NaPtAlO4", "space_group": "Imma", "property": "effective masses", "method": {"name": "r²SCAN without spin–orbit coupling or phonons, as the bare bands' conductivity masses, averaged over each edge's carriers at 300 K", "program": "The DFT code and BoltzTraP2 26.3.1"}, "notes": ["A carrier's mass is the harmonic mean over directions.", "The distance to the next band is the least at one k-point, among the states within 0.1 eV of the edge.", "Values are capped at 50 mₑ. A heavier mass is only rough, and the interpolation's noise can make it far too light.", "Coordinates of k are in the reciprocal axes of the conventional cell.", "The remaining notes are on the crystal's structure and ground state.", "In our tests on compounds of Rh, Ir, Pd, Pt or Au with oxygen or a halogen, the gap in r²SCAN was typically 30 to 50% narrower than HSE06's, which may itself be too wide."], "caution": "Some of these results are doubtful; see the notes after them.", "structure": {"cell": {"a": 5.771, "b": 6.319, "c": 8.535}, "sites": [["Na", "4e", 0, 0.25, 0.6465], ["Pt", "4a", 0, 0, 0], ["Al", "4c", 0.25, 0.25, 0.25], ["O", "8h", 0, 0.0512, 0.2369], ["O", "8i", 0.2206, 0.25, 0.0238]], "relaxed_in": "r²SCAN", "starting_structure": "a calculated one from the Alexandria database"}, "values": {"electron_mass_mₑ": 1.3, "electron_masses_by_direction_mₑ": {"along b": 1.1, "along a": 1.3, "along c": 1.7}, "electron_density_of_states_mass_mₑ": 2.9, "effective_density_of_conduction_states_at_300_K_per_cm3": 1.2e+20, "conduction_bottom_at": "zone-boundary point k = (0, 0, 1)", "distance_to_the_next_conduction_band_eV": 0.04, "hole_mass_mₑ": 7.8, "hole_masses_by_direction_mₑ": {"along b": 2.8, "along c": "over 50", "along a": "over 50"}, "hole_density_of_states_mass_mₑ": 22, "effective_density_of_valence_states_at_300_K_per_cm3": 2.5e+21, "valence_top_at": "Γ", "distance_to_the_next_valence_band_eV": 0.02}, "ground_state": {"method": "r²SCAN", "program": "dft", "energy_above_hull_meV_per_atom": 0, "magnetic_order": "none"}, "notes_on_the_results": {"notes": ["Holes, whose edge lies at Γ: 2.77 mₑ along b, 76 along c and 99 along a, with a harmonic mean of 7.80. Their density-of-states mass, with all bands and valleys, is 21.5 mₑ. At the edge's own wavevector, the next band lies 0.46 eV lower. Among the states within 0.1 eV of the edge, that vertical distance falls to about 0.02 eV."], "on_the_method": {"known_error": "We have no test on bands as narrow as its holes', whose masses depend strongly on the functional, and whose real carriers often hop as small polarons."}}, "run_times": {"this_property": ["r²SCAN single point with band energies, 2 runs (14 atoms, 4×4×4 k-mesh): 9 s (bands at 64 k-points) and 10 s (bands at 1 k-point) on 4 vCPUs.", "r²SCAN single point with band energies, 5 runs (14 atoms, 4×4×4 k-mesh): from 5 s (bands at 160 k-points) to 7 s (bands at 320 k-points) on 16 vCPUs (AMD EPYC), summing to 32 s.", "BoltzTraP2, band interpolation and Boltzmann transport (14 atoms, 5 bands, 726 irreducible k-points): 31 s on 4 vCPUs (Intel Xeon).", "Together these used 12 vCPU-minutes."]}}